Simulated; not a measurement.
{"formula": "HfTe2", "space_group": "P-3m1", "property": "sound speeds, the Debye temperature, and rough estimates of the thermal conductivity", "method": {"name": "Christoffel's equation for sound, starting from the crystal as relaxed in BEEF-vdW", "program": "VASP 6.6.1", "run_in": "BEEF-vdW", "by_quantity": ["Debye temperature, longitudinal speed of sound, transverse speed of sound: BEEF-vdW, from the elastic constants"], "in_general": "The elastic constants, from strained cells in the ground state's own method, give the speeds and the Debye temperature. Cahill's model gives the conductivity of a glass, and Slack's formula a rough one for the crystal, with no scattering calculated and the anharmonicity guessed from Poisson's ratio. In our test on 51 measured crystals, with r²SCAN's elastic constants, Slack's was typically off by a factor of 2.6, either way. The ground state's own program gives the stresses. Our own scripts fit the elastic constants to them, and apply the published formulas."}, "caution": "Some of these results are doubtful; see the notes after them.", "structure": {"cell": {"a": 3.996, "c": 7.027}, "sites": [["Hf", "1a", 0, 0, 0], ["Te", "2d", "1/3", "2/3", 0.252]], "relaxed_in": "BEEF-vdW", "starting_structure": "a calculated one from the Materials Project"}, "values": {"longitudinal_sound_speed_of_a_polycrystal_in_km/s": 2.23, "shear_sound_speed_of_a_polycrystal_in_km/s": 1.4, "Debye_mean_of_the_sound_speeds_in_km/s": 1.42, "highest_sound_speed_in_any_direction_in_km/s": 2.99, "lowest_sound_speed_in_any_direction_in_km/s": 1.0, "acoustic_impedance_of_a_polycrystal_in_MRayl": 16.5, "Debye_temperature_from_the_elastic_constants_in_K": 133, "least_lattice_thermal_conductivity_at_300_K_by_Cahill's_model_in_W/(m_K)": 0.27, "lattice_thermal_conductivity_at_300_K_by_Slack's_formula_in_W/(m_K)": null}, "notes_on_the_results": {"notes": ["Sound, from the elastic constants by VASP's BEEF-vdW: in a polycrystal 2.23 km/s lengthwise and 1.40 in shear, from a bulk modulus of 17.3 GPa, a shear modulus of 14.5 GPa and a density of 7.41 g/cm³. Its acoustic impedance is 16.5 MRayl.", "The three waves' speeds in km/s are 2.98, 1.95 and 1.00 along a; 1.57, 1.02 and 1.02 along c. Over all directions they range from 1.00 to 2.99.", "Debye temperature: 133 K, from a mean speed of 1.42 km/s, which is over the single crystal's directions and weights the slowest waves most.", "Cahill's model gives 0.27 W/(m K) at 300 K for the conductivity that its lattice would have as a glass, which is roughly the least that it could have.", "In BEEF-vdW it is a metal, whose electrons carry and scatter heat, so Slack's estimate is left out.", "A strain moves atoms by up to 0.06 Å, so a constant may depend on the strain's size."]}, "run_times": {"this_calculation": ["The learned potential PET-OMat, finite-difference Hessian to precondition DFT's relaxation, 5 runs (3 atoms): 6 to 9 s each on 4 vCPUs (AMD EPYC), summing to 42 s.", "VASP, BEEF-vdW relaxation in a fixed cell for the elastic constants, 5 runs (3 atoms, 3,971 k-points): from 4.2 min (2 steps) to 11 min (3 steps) on 16 vCPUs (Intel Xeon), summing to 39 min.", "VASP, BEEF-vdW single point for the elastic constants (3 atoms, 3,971 k-points): 2.2 min on 16 vCPUs (Intel Xeon).", "Together these used 11 vCPU-hours."]}}